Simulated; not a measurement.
{"formula": "CdI2", "space_group": "P3m1", "property": "lattice thermal conductivity", "of": {"temperature_K": 300}, "method": {"name": "the phonons' Boltzmann equation with three-phonon, four-phonon and isotope scattering, and wave-like tunnelling between branches, on forces from r²SCAN+rVV10", "program": "The DFT code, phono3py 4.13 and FourPhonon 1.3, with our own scripts for the force constants", "known_error": "In our test of r²SCAN+rVV10 near 300 K on 14 crystals of layers or chains, and none of molecules, it was typically a factor of 1.4 from the measured value, and mostly too high."}, "notes": ["The conductivity is a mean over directions, for the perfect lattice as it is at 0 K, whether or not that survives to this temperature.", "The force constants were fitted to the forces in 158 randomly displaced supercells, with Born charges found by perturbation theory with r²SCAN.", "Across weak bonds the value is the least sure: in three layered crystals, other random supercells moved it by 11 to 24%, and the ratio of the best direction to the worst by up to 37%.", "The strongest bonds set the cubic forces' share, which says little of a loosely held atom.", "The carriers' medians are weighted by the heat that each mode carries, and that of the free path needn't be the product of the other two. These medians follow whichever modes still carry the heat, so more scattering can raise them.", "The carriers' speed along a direction is only its part that way, and the figures that name no direction are of the mean.", "Branches are counted from the lowest at each wavevector.", "The phonons' mesh has 1,083 wavevectors, and a listed mode's share of the heat is that of all its equivalent wavevectors together. The modes nearest Γ also stand for the longer waves that the mesh misses, so their shares, and those of the lowest frequencies, depend on the mesh.", "Tunnelling between branches is in the conductivity, and is left out of the shares of the heat and of the medians.", "An element's sites are numbered in the order in which the structure lists them.", "Wavevectors q are in the reciprocal axes of the conventional cell.", "The values leave out spin–orbit coupling.", "The remaining notes are on the crystal's structure and ground state.", "The gap of a halide in r²SCAN+rVV10 is typically 25 to 35% too narrow, by our tests.", "With spin–orbit coupling a gap in r²SCAN+rVV10 is usually too narrow, so it needn't be nearer the real one than the gap without."], "caution": "Some of these results are doubtful; see the notes after them.", "values": {"conductivity_W_per_m_K": 1.0, "conductivity_by_axis_W_per_m_K": {"a": 1.3, "b": 1.3, "c": 0.43}, "isotopically_pure_conductivity_W_per_m_K": 1.0, "conductivity_in_100_nm_grains_W_per_m_K": 0.83, "conductivity_by_axis_within_one_100_nm_grain_W_per_m_K": {"a": 1.1, "b": 1.1, "c": 0.29}, "frequency_below_which_heat_is_carried_in_100_nm_grains_cm-1": {"50%": 34, "90%": 69}, "percent_of_heat_by_the_lowest_three_branches_in_100_nm_grains": 29, "lattice_thermal_diffusivity_mm2_per_s": 0.87, "isochoric_heat_capacity_MJ_per_m3_K": 1.14, "heat_carriers": {"median_free_path_nm": 12, "median_speed_km_per_s": 1.4, "median_lifetime_ps": 6.9, "percent_of_heat_capacity_that_carries_half_the_heat": 2.4}, "heat_carriers_along_the_best_direction": {"median_speed_km_per_s": 1.2, "median_lifetime_ps": 6.0, "percent_of_heat_capacity_that_carries_half_the_heat": 2.0}, "heat_carriers_along_the_worst_direction": {"median_speed_km_per_s": 1.1, "median_lifetime_ps": 34, "percent_of_heat_capacity_that_carries_half_the_heat": 0.11}, "frequency_below_which_heat_is_carried_cm-1": {"50%": 28, "90%": 63}, "percent_of_heat_by_frequency_cm-1": {"0 to 10": 10, "10 to 20": 25, "20 to 30": 18, "30 to 40": 18, "40 to 50": 11, "50 to 60": 7, "60 to 70": 4, "70 to 80": 3, "80 to 90": 2, "over 90": 4}, "percent_of_heat_by_branch": {"1": 12, "2": 13, "3": 9, "4": 10, "5": 13, "6": 9, "7 to 27": 35}, "modes_that_carry_the_most_heat": [{"branch": 3, "at": "q = (1/19, 0, 0)", "equivalent_wavevectors": 6, "frequency_cm-1": 13, "speed_km_per_s": 2.8, "lifetime_ps": 41, "percent_of_heat": 4.1}, {"branch": 5, "at": "q = (1/19, 0, 1/3)", "equivalent_wavevectors": 6, "frequency_cm-1": 15, "speed_km_per_s": 2.4, "lifetime_ps": 27, "percent_of_heat": 2.0}, {"branch": 5, "at": "q = (0, 0, 1/3)", "equivalent_wavevectors": 2, "frequency_cm-1": 11, "speed_km_per_s": 1.9, "lifetime_ps": 95, "percent_of_heat": 1.9}, {"branch": 2, "at": "q = (1/19, 0, 0)", "equivalent_wavevectors": 6, "frequency_cm-1": 7, "speed_km_per_s": 1.5, "lifetime_ps": 69, "percent_of_heat": 1.9}, {"branch": 5, "at": "q = (0, 1/19, 1/3)", "equivalent_wavevectors": 6, "frequency_cm-1": 15, "speed_km_per_s": 2.1, "lifetime_ps": 30, "percent_of_heat": 1.8}, {"branch": 2, "at": "q = (1/19, 0, 1/3)", "equivalent_wavevectors": 6, "frequency_cm-1": 10, "speed_km_per_s": 1.4, "lifetime_ps": 72, "percent_of_heat": 1.8}, {"branch": 2, "at": "q = (0, 1/19, 1/3)", "equivalent_wavevectors": 6, "frequency_cm-1": 10, "speed_km_per_s": 1.4, "lifetime_ps": 70, "percent_of_heat": 1.7}, {"branch": 6, "at": "q = (1/19, 1/19, 1/3)", "equivalent_wavevectors": 12, "frequency_cm-1": 24, "speed_km_per_s": 2.5, "lifetime_ps": 10, "percent_of_heat": 1.3}], "heat_capacity_weighted_anharmonic_linewidth_percent_of_frequency": 6.3, "cubic_forces_at_classical_thermal_displacements_percent_of_harmonic": 25, "four_phonon_percent_of_heat_carrying_phonons_scattering": 10, "tunnelling_percent_of_conductivity": 10}, "structure": {"cell": {"a": 4.247, "c": 20.684}, "sites": [["Cd", "1a", 0, 0, 0], ["Cd", "1a", 0, 0, 0.3334], ["Cd", "1b", "1/3", "2/3", 0.6666], ["I", "1a", 0, 0, 0.5835], ["I", "1b", "1/3", "2/3", 0.2503], ["I", "1b", "1/3", "2/3", 0.9169], ["I", "1c", "2/3", "1/3", 0.0832], ["I", "1c", "2/3", "1/3", 0.4165], ["I", "1c", "2/3", "1/3", 0.7498]], "relaxed_in": "r²SCAN+rVV10", "starting_structure": "a calculated one from the Materials Project"}, "ground_state": {"method": "r²SCAN+rVV10", "program": "dft", "energy_above_hull_meV_per_atom": 0, "magnetic_order": "none"}, "notes_on_the_results": {"notes": ["The conductivity would be 10% higher without four-phonon scattering, and 2% lower in the relaxation-time approximation.", "Our own correction for the longest sound waves, which phono3py's mesh samples poorly, gives 7% of the conductivity.", "The grains' walls are taken to scatter every phonon. The conductivity in grains includes 0.10 W/(m K) of tunnelling, which was calculated again with the walls' scattering added to the modes' widths. The values by axis within one grain include tunnelling.", "Tunnelling isn't calculated again for the mean values without four-phonon scattering and with one isotope of each element, but is held at 0.10 W/(m K).", "By the fitted force constants, the lowest optical mode at Γ is 14 cm⁻¹, moving the atoms mostly perpendicular to c, with 67% of its kinetic energy on I (22% on I5 and 19% on I2) and 33% on Cd (20% on Cd2 and 12% on Cd1); and the lowest mode of the waves that double the cell, at A, is 8 cm⁻¹, moving the atoms mostly perpendicular to c, with 68% of its kinetic energy on I (23% on I3 and 22% on I4) and 32% on Cd (21% on Cd1). Under 40 cm⁻¹ the fit can be off by tens of cm⁻¹, and can hide a weak instability. A mode can be low because its atoms are heavy, so these shares needn't show which atom is held most loosely.", "At 300 K its phonons are strongly damped. Heat then also shifts their frequencies, which is left out, and can change the value by a third or more.", "In its harmonic spectrum, by frozen waves, a mode at Γ or on the zone's boundary is too soft, beside the calculation's noise, to be sure of its frequency or that it's real."]}, "run_times": {"this_property": ["Drawing of randomly displaced supercells: 1 s on 4 vCPUs (AMD EPYC).", "r²SCAN+rVV10 single point, 106 runs: from 5 s (27 atoms, 8 k-points) to 19 s (45 atoms, 3 k-points) on 16 vCPUs (AMD EPYC), summing to 20 min.", "r²SCAN+rVV10 single point, 56 runs: from 18 s (27 atoms, 4 k-points) to 31 s (27 atoms, 6 k-points) on 4 vCPUs (AMD EPYC), summing to 23 min.", "r²SCAN DFPT permittivity and Born charges with their ground state (9 atoms, 98 k-points, further k-points of its own for the field's response): 47 s on 16 vCPUs (AMD EPYC).", "phono3py and FourPhonon, phonon Boltzmann transport with three-phonon scattering and randomly sampled four-phonon processes, after a fit of force constants to given forces (9 atoms, 1,083 three-phonon q-points): 4.9 min on 16 vCPUs (AMD EPYC).", "Together these used 8.4 vCPU-hours."]}}